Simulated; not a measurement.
{"formula": "Ca2PbUS6", "space_group": "R3", "property": "electric field gradients and quadrupole couplings", "method": {"name": "r²SCAN+rVV10", "program": "dft", "known_error": "In our tests on 74 crystals, 83 quadrupole couplings of various elements lay typically 10% from the measured ones, and within 25% four times in five, though small ones can be far off."}, "notes": ["The gradients are for atoms at rest. Vzz is the tensor's principal value of largest size. A coupling is the size of eQVzz/h, for the isotope's tabulated quadrupole moment Q (Stone, IAEA, INDC(NDS)-0833, 2021). A site's number counts its element's sites in the structure's order.", "Spin–orbit coupling is left out, which can move the gradients at and beside Pb and U. In our tests it moved some heavy elements' by next to nothing, and Bi's in Bi₂Se₃ by over half.", "We haven't compared a gradient at Pb with measurement, so the known error doesn't cover it.", "The remaining notes are on the crystal's structure and ground state.", "Without spin–orbit coupling, the gap in r²SCAN+rVV10 of a compound of Pb, Bi or Po can be far wider than the real one, as it is in PbTe and Bi₂Te₃.", "With spin–orbit coupling a gap in r²SCAN+rVV10 is usually too narrow, so it needn't be nearer the real one than the gap without."], "structure": {"cell": {"a": 6.976, "c": 18.563}, "sites": [["Ca", "3a", 0, 0, 0], ["Ca", "3a", 0, 0, 0.4857], ["Pb", "3a", 0, 0, 0.2004], ["U", "3a", 0, 0, 0.686], ["S", "9b", 0.0078, 0.7178, 0.5988], ["S", "9b", 0.0106, 0.3739, 0.4263]], "relaxed_in": "r²SCAN+rVV10", "starting_structure": "a calculated one from the Alexandria database"}, "values": {"sites": {"Ca1": {"Vzz_1e21_V_per_m2": 0.68, "asymmetry": 0.0, "isotope": "43Ca", "quadrupole_coupling_size_MHz": 0.67, "highest_NQR_line_MHz": 0.144}, "Ca2": {"Vzz_1e21_V_per_m2": 0.4, "asymmetry": 0.0, "isotope": "43Ca", "quadrupole_coupling_size_MHz": 0.394, "highest_NQR_line_MHz": 0.084}, "Pb": {"Vzz_1e21_V_per_m2": 4.29, "asymmetry": 0.0}, "U": {"Vzz_1e21_V_per_m2": null}, "S1": {"Vzz_1e21_V_per_m2": 3.78, "asymmetry": 0.22, "Vzz_axis": "towards a neighbouring Pb", "isotope": "33S", "quadrupole_coupling_size_MHz": 6.34, "highest_NQR_line_MHz": 3.19}, "S2": {"Vzz_1e21_V_per_m2": 3.15, "asymmetry": 0.06, "Vzz_axis": "at 36° to its shortest bond (to U)", "isotope": "33S", "quadrupole_coupling_size_MHz": 5.29, "highest_NQR_line_MHz": 2.65}}}, "ground_state": {"method": "r²SCAN+rVV10", "program": "dft", "energy_above_hull_meV_per_atom": 109, "magnetic_order": "none"}, "notes_on_the_results": {"notes": ["In 10²¹ V/m², Vzz comes out as −5.14 (asymmetry 0.00) at U. That isn't given as a value, since the f shell may be partly filled, and this calculation can't be relied on for which of its orbitals are filled.", "By Löwdin's projections, S1's p orbital along the axis of Vzz holds 1.44 electrons, and the two across it 1.58 each on average; S2's p orbital along the axis of Vzz holds 1.46 electrons, and the two across it 1.59 each on average. These counts move charge from anions to cations, so they compare only between sites with like neighbours, and to about 0.03 electron. In our tests an imbalance of under 0.2 electron followed the gradient poorly."]}, "run_times": {"this_property": ["r²SCAN+rVV10 single point with electric field gradients (10 atoms, 162 k-points): 59 s on 4 vCPUs (Intel Xeon).", "r²SCAN+rVV10 single point (10 atoms, 162 k-points): 64 s on 4 vCPUs (Intel Xeon).", "Together these used 8.2 vCPU-minutes."]}}